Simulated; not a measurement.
{"formula": "AgIrCl2F4", "space_group": "C2/m", "property": "magnetic ground state among collinear orders", "method": {"name": "r²SCAN", "program": "The DFT code, and the DFT code for spin–orbit coupling, in r²SCAN's locally collinear form", "known_error": "On oxides and halides that come out as metals without a U in our tests, it told rightly whether a magnet has a net moment or is an antiferromagnet in 25 of 44, and gave moments to 32 of 38 that have no magnetic order. Its competing phases and elements may have used any of our builds. Put on one zero, their energies agreed within 0.13 meV per atom in nine of ten, but about one magnetic run in fifty ended in another state."}, "notes": ["The moments are spins alone, and a site's is that within a sphere whose radius is about 0.4 of its atom's shortest bond. That holds only a third to three quarters of a 4d or 5d ion's spin.", "The values with spin–orbit coupling rest on a further run, with no atom moved and the spins started along c. All the others leave it out.", "Without a U, r²SCAN can turn an insulating oxide or halide with moments into a metal.", "The magnetic orders were compared without spin–orbit coupling, which is strong on Ir, and can change which is lowest.", "r²SCAN can give a metal moments that are too large, or that the real one lacks, and can choose the wrong order."], "caution": "Some of these results are doubtful; see the notes after them.", "values": {"magnetic_order": "ferromagnetic", "kind_of_order_is_decided_in_this_method": false, "net_moment_μB_per_formula_unit": 1.98, "magnetisation_T": 0.17, "site_moments_μB": {"Ag": 0.15, "Ir": 0.75, "Cl": 0.11, "F": 0.1}, "spin_polarisation_at_fermi_level_percent": -84, "with_spin_orbit": {"sizes_of_spin_moments_μB": {"Ag": 0.15, "Ir": 0.67}, "net_spin_moment_μB_per_formula_unit": 1.78}, "without_it_on_the_same_k_points": {"sizes_of_spin_moments_μB": {"Ag": 0.15, "Ir": 0.76}, "net_spin_moment_μB_per_formula_unit": 1.99}, "list_of_orders": [{"order": "parallel spins", "energy_meV_per_magnetic_atom": 0}, {"order": "spins opposed in all of the Ir–Ir pairs at 5.06 Å and none at 5.67 Å", "energy_meV_per_magnetic_atom": 3.0}, {"order": "spins opposed in all of the Ir–Ir pairs at 5.06 Å and half at 5.67 Å", "energy_meV_per_magnetic_atom": 7.8}, {"order": "spins opposed in none of the Ir–Ir pairs at 5.06 Å and half at 5.67 Å", "energy_meV_per_magnetic_atom": 17.8}]}, "structure": {"cell": {"a": 9.154, "b": 6.703, "c": 5.058, "beta": 118.6}, "sites": [["Ag", "2a", 0, 0, 0], ["Ir", "2d", 0, 0.5, 0.5], ["Cl", "4i", 0.2519, 0, 0.5087], ["F", "8j", 0.0809, 0.2966, 0.7997]], "relaxed_in": "r²SCAN", "starting_structure": "a calculated one, made by putting other elements into a structure from the Materials Project or the Crystallography Open Database and relaxing it with the learned potential PET-OMat"}, "ground_state": {"method": "r²SCAN", "program": "The DFT code, and the DFT code for spin–orbit coupling, in r²SCAN's locally collinear form", "energy_above_hull_meV_per_atom": 0}, "notes_on_the_results": {"notes": ["By their coarse meshes of k-points, the list's energies can be several meV off.", "The polarisation is averaged over about 0.1 eV, and is negative since it favours the minority spin.", "The crystal's relaxation began in space group P-1 with 8 atoms in the primitive cell, and ended within 0.03 Å of the higher symmetry of space group C2/m.", "The magnetic order is undecided, since the lowest states are too close to rank with confidence. One of them has opposed spins and no net moment, and the values are for another. The pairs that F bridges at over 140° are Ag–F–Ir at 4.20 Å (144°).", "This is the lowest state found from 18 collinear starts. The list's distances and energies, per Ir, are from rougher runs with fewer k-points, on the structure relaxed from parallel spins. With the two compared states relaxed and with the full k-points, the best other state lies 2.6 meV per Ir higher. The list leaves out further states, from +19.9 up.", "The majority spin has a gap of 2.08 eV, with the Fermi level within 0.05 eV of its lower edge.", "The spins' common axis was held where it started, and another may be lower in energy.", "With spin–orbit coupling, Ir's spin density can point many ways within each atom, and r²SCAN has no unique form for that. The run with it takes the locally collinear form, which follows the spin's direction at each point. The gap and Ir's spin can depend strongly on that choice, and on the code. The projected form, which is the DFT code's default and takes only the spin along one axis, tends to give narrower gaps, and the multicollinear form wider ones. None is known to be the most accurate.", "The integral of the spin density's size, whatever its direction, is 1.88 μB per formula unit with the coupling and 2.07 without it."]}}